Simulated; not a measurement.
{"formula": "SrLa3Au2", "space_group": "Pmc2_1", "property": "orbital make-up of the electronic states", "method": {"name": "r²SCAN, with Löwdin's projections of the states", "program": "our DFT code", "known_error": "In our tests on 61 crystals, our DFT code and VASP agreed within 0.05 eV on a centre and 1 point on a share nine times in ten, but another choice of orbitals often changes a share by 10 to 60% of itself, and typically moves a centre by 0.1 eV, or by 0.3 for an early metal's d and 0.7 for a metal's p."}, "notes": ["Our DFT code projects the states on free atoms' orbitals, made orthogonal by Löwdin's method, and our own script averages over energy, so counts and shares are approximate.", "A shell's centre is the mean energy of the middle 80% of its filled states, over all its element's atoms, and its marks are the means around their 10% and 90% points. Its count includes its share of the bonds, so a formally empty shell has one too.", "Energies are from the Fermi level, and states are counted down to −12 eV, or −17 for La 5d. A shell may have gaps between its marks, so its centre is a mean and needn't be a level. Weight in a distant band can pull a mark far out, and the centre too.", "Densities of states are of both spins, and are converged to about 5%, except beside narrow peaks and in dips. Those at the Fermi level are averaged over about 0.1 eV, so beside a steep edge they take in its tail.", "The rest of the states lies in shells that aren't named, such as most elements' outer s, or in no orbital, as between the atoms. Most metals' empty p shells aren't projected on, so their neighbours' counts and shares take in part of that weight.", "The empty d shell of Sr is projected on for the shares, and not for the counts.", "The d shells of Sr and La are wide enough to take in part of the neighbours' states, so their weight in the filled states and at the Fermi level can be too high.", "The f shell of La is empty in the free atom, so its count is mixed in from other states, and its weight in the filled states and at the Fermi level depends much on the projection.", "These states are calculated without spin–orbit coupling, which would split Au 5d."], "values": {"filled_shells": {"La 5d": {"electrons_per_atom": 2.4, "centre_eV": -1.46, "lower_mark_eV": -4.7, "upper_mark_eV": -0.2}, "La 4f": {"electrons_per_atom": 0.1, "centre_eV": -1.61, "lower_mark_eV": -4.9, "upper_mark_eV": -0.1}, "Au 5d": {"electrons_per_atom": 9.5, "centre_eV": -4.86, "lower_mark_eV": -5.0, "upper_mark_eV": -4.7}}, "states_at_the_fermi_level_per_eV_per_atom": 1.09, "mean_states_per_eV_per_atom_in_ranges_from_the_fermi_level": {"−1.5 to 0 eV": 0.86, "−0.3 to 0 eV": 1.08, "0 to 0.3 eV": 1.01, "0 to 1.5 eV": 1.31}, "shares_at_the_fermi_level_percent": {"La 5d": 59, "Sr 4d": 13, "La 4f": 7, "Au 5d": 2, "the rest": 19}, "states_at_the_fermi_level_per_eV_per_atom_of_its_element": {"Sr 4d": 0.86, "La 5d": 1.27, "La 4f": 0.15, "Au 5d": 0.079}}, "structure": {"cell": {"a": 5.195, "b": 9.327, "c": 7.769}, "sites": [["Sr", "2a", 0, 0.0728, 0], ["La", "2a", 0, 0.3446, 0.3586], ["La", "2b", 0.5, 0.1711, 0.6575], ["La", "2b", 0.5, 0.4157, 0.0187], ["Au", "2a", 0, 0.3433, 0.7523], ["Au", "2b", 0.5, 0.1537, 0.2677]], "relaxed_in": "r²SCAN", "starting_structure": "a calculated one from the Alexandria database"}, "ground_state": {"method": "r²SCAN", "program": "our DFT code", "energy_above_hull_meV_per_atom": 27, "magnetic_order": "none"}, "notes_on_the_results": {"notes": ["Within 1.5 eV of the Fermi level the density of states, per eV and atom and averaged over about 0.1 eV, is highest (2.73) at the upper end of that range. Within 1.5 eV of the Fermi level it is lowest (0.53) at −1.00 eV."]}, "run_times": {"this_property": ["Our DFT code, r²SCAN single point with density of states, 2 runs (12 atoms, 140 k-points, 819-point k-mesh for the density of states): 74 s to 2.0 min each on 16 vCPUs (AMD EPYC).", "Of these, the runs added for the analysis of the shells (methods run: r²SCAN) used 31 vCPU-minutes.", "Of these, the runs added for the analysis of the Fermi level (methods run: r²SCAN) used 20 vCPU-minutes.", "A calculation may also rest on runs that weren't added for it."]}}